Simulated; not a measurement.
{"formula": "Y5In4Ga", "space_group": "P4/mmm", "property": "electric field gradients and quadrupole couplings", "method": {"name": "r²SCAN", "program": "dft", "known_error": "In our tests on 74 crystals, 83 quadrupole couplings of various elements lay typically 10% from the measured ones, and within 25% four times in five, though small ones can be far off."}, "notes": ["The gradients are for atoms at rest. Vzz is the tensor's principal value of largest size. A coupling is the size of eQVzz/h, for the isotope's tabulated quadrupole moment Q (Stone, IAEA, INDC(NDS)-0833, 2021). A site's number counts its element's sites in the structure's order.", "Spin–orbit coupling is left out, which can move the gradients at and beside In. In our tests it moved some heavy elements' by next to nothing, and Bi's in Bi₂Se₃ by over half."], "caution": "Some of these results are doubtful; see the notes after them.", "values": {"sites": {"Y1": {"Vzz_1e21_V_per_m2": 0.58, "asymmetry": 0.0}, "Y2": {"Vzz_1e21_V_per_m2": 0.7, "asymmetry": 0.0}, "Y3": {"Vzz_1e21_V_per_m2": 0.26, "asymmetry": 0.0}, "In1": {"Vzz_1e21_V_per_m2": -3.1, "asymmetry": 0.0, "isotope": "115In", "quadrupole_coupling_size_MHz": 57.9, "highest_NQR_line_MHz": 9.64}, "In2": {"Vzz_1e21_V_per_m2": -1.56, "asymmetry": 0.0, "isotope": "115In", "quadrupole_coupling_size_MHz": 29.1, "highest_NQR_line_MHz": 4.85}, "Ga": {"Vzz_1e21_V_per_m2": 0.68, "asymmetry": 0.0, "Vzz_axis": "along c", "isotope": "69Ga", "quadrupole_coupling_size_MHz": 2.81, "highest_NQR_line_MHz": 1.4}}}, "structure": {"cell": {"a": 3.659, "c": 19.197}, "sites": [["Y", "1a", 0, 0, 0], ["Y", "2g", 0, 0, 0.2059], ["Y", "2g", 0, 0, 0.4093], ["In", "2h", 0.5, 0.5, 0.103], ["In", "2h", 0.5, 0.5, 0.3074], ["Ga", "1d", 0.5, 0.5, 0.5]], "relaxed_in": "r²SCAN", "starting_structure": "a calculated one from the Alexandria database"}, "ground_state": {"method": "r²SCAN", "program": "dft", "energy_above_hull_meV_per_atom": 42, "magnetic_order": "none"}, "notes_on_the_results": {"notes": ["At Ga, a coarser mesh of k-points changes the gradient by 7%.", "By Löwdin's projections, Ga's p orbital along the axis of Vzz holds 0.78 electrons, and the two across it 0.78 each on average. These counts move charge from anions to cations, so they compare only between sites with like neighbours, and to about 0.03 electron. In our tests an imbalance of under 0.2 electron followed the gradient poorly.", "At Y1, Y2, Y3, In1 and In2, a coarser mesh of k-points may change the gradient by up to a quarter, or by 0.04 × 10²¹ V/m² where it is small.", "The remaining notes are on the crystal's structure and ground state.", "Started from a learned potential's guess instead, DFT relaxes the crystal into another form, with space group P4/mmm and 25.58 Å³ per atom, which is 5 meV per atom lower, and which the energy above the hull doesn't count."]}, "run_times": {"this_property": ["r²SCAN single point with electric field gradients, 2 runs (10 atoms): 10 s (864 k-points) and 13 s (1,452 k-points) on 16 vCPUs (AMD EPYC).", "r²SCAN single point (10 atoms, 392 k-points): 37 s on 4 vCPUs (AMD EPYC).", "Together these used 8.6 vCPU-minutes."]}}